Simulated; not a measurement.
{"formula": "Mg3HgPo4", "space_group": "P-43m", "property": "a calculation that gave no result", "of": {"calculation": "an absorption spectrum with spin–orbit coupling", "settings": {"gap": "HSE06", "wavelength": 589, "thickness": 500}}, "method": {"name": "an absorption spectrum with spin–orbit coupling, for the crystal as relaxed in r²SCAN+rVV10", "program": "dft"}, "notes": ["The remaining notes are on the crystal's structure and ground state.", "Nearly all the compounds of Po from which the hull is built are copies of like elements' compounds, so a missing competing phase is likelier than usual.", "The ground state's two gaps alone don't show whether spin–orbit coupling has inverted the bands.", "Without spin–orbit coupling, the gap in r²SCAN+rVV10 of a compound of Pb, Bi or Po can be far wider than the real one, as it is in PbTe and Bi₂Te₃.", "With spin–orbit coupling a gap in r²SCAN+rVV10 is usually too narrow, unless the bands are inverted, so it needn't be nearer the real one than the gap without."], "structure": {"cell": {"a": 6.653}, "sites": [["Mg", "3c", 0, 0.5, 0.5], ["Hg", "1a", 0, 0, 0], ["Po", "4e", 0.2539, 0.2539, 0.2539]], "relaxed_in": "r²SCAN+rVV10", "starting_structure": "a guess, made by putting other elements into another crystal's structure, with its cell estimated from like compounds, by learned potentials and a fit to DFT's volumes"}, "ground_state": {"method": "r²SCAN+rVV10", "program": "dft", "energy_above_hull_meV_per_atom": 21, "magnetic_order": "none"}, "notes_on_the_results": {"notes": ["With spin–orbit coupling r²SCAN's bands have no gap, against 0.67 eV without it, and a metal's spectrum with the coupling hasn't been set up here."]}, "run_times": {"this_calculation": ["r²SCAN single point, 2 runs (8 atoms): 11 s (32 k-points) and 30 s (128 k-points) on 4 vCPUs (Intel Xeon).", "r²SCAN single point with band energies, 2 runs (8 atoms, 5×5×5 k-mesh): 14 s (bands at 2 k-points) and 38 s (bands at 36 k-points) on 4 vCPUs (Intel Xeon).", "r²SCAN+SOC single point with band energies (8 atoms, 54 k-points, with a search for the band edges over many further k-points): 43 s on 16 vCPUs (AMD EPYC).", "Together these used 18 vCPU-minutes."]}}